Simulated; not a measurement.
{"material": "amorphous SiO₂/largely crystalline HfO₂ with an oxide layer of 50% Ca and 50% Pb", "family": "dipole layers between amorphous silica and largely crystalline hafnia", "design": {"dopant": "Ca", "codopant": "Pb", "share": 50}, "added_cations_1e14_per_cm2": {"Ca": 3.63, "Pb": 3.63}, "method": "Learned potentials made this structure. NEP89 quenched the two films, and PET-MAD relaxed them, and then, with every mass set to 25 u, melted the middle of the stack at 5000 K, held it at 3200 K for 4.5 ps, cooled it to 1400 K in 9 ps and then to 100 K, and relaxed it. r²SCAN at 500 eV (PAW, Γ point, dipole correction) then relaxed it for up to 12 steps, towards 0.12 eV/Å. Atoms tagged 0 stayed where the potentials put them, and those tagged 2 moved as one body. The undoped stacks' and crystalline oxides' values were calculated beforehand in the DFT code, with the same PAW files. A threshold shift is the vacuum step of a blank, which is the same stack with a layer of HfO₂, less this stack's.", "check_against_measurements": "This method missed its check: for six elements, differences between mean shifts were 0.32 V off, where 0.25 was allowed and predicting no change gives 0.44. That supports a large change's direction, and not its size. The other quantities are unchecked. No measured shift was compared for Ca. No measured shift was compared for Pb.", "limits": "There is no silicon channel, gate metal or fixed charge, and the layer was put at the interface by hand. The potentials have no explicit long-range electrostatics. PET-MAD's energies favour large dipoles more than r²SCAN's do, so it probably exaggerates differences between layers. The slab's free faces can set its gap. The melt's height is fixed by an assumed volume for each oxide, which the added thickness mostly repeats.", "note": "This is one small glass. Its step scatters from glass to glass by 0.6 to 1.2 V, depending on the layer, so only the mean of many is a prediction. A state's shares are as the DFT code divides it among the atoms, and another division would give other shares.", "zero_of_the_shifts": "The blank only adds HfO₂ to HfO₂, which should shift nothing, yet its vacuum step lies 0.26 ± 0.05 V from that of the stack with no layer, for an unknown cause. So the zero of these shifts is unsure by about that much, and those from the blank were mostly more negative than the measured ones.", "threshold_shift_of_all_cells_V": {"mean": -0.841, "standard_error": 0.073, "cells": 128, "mean_from_the_stack_with_no_layer": -0.576}, "r2SCAN": {"vacuum_step_hafnia_less_silica_eV": -1.677, "slab_gap_eV": 3.522, "highest_filled_state_shares": {"O": 0.95, "Si": 0.04, "Hf": 0.0, "Pb": 0.0, "Ca": 0.01}, "lowest_empty_state_shares": {"O": 0.39, "Si": 0.01, "Hf": 0.14, "Pb": 0.44, "Ca": 0.01}, "threshold_shift_V": -0.185, "largest_force_left_eV_per_angstrom": 0.641, "dopants": {"Ca": {"effective_coordination_number": 4.78, "oxygen_bond_angstrom": 2.325, "share_of_its_oxygens_on_Si": 0.63, "share_of_its_oxygens_on_Hf": 0.47}, "Pb": {"effective_coordination_number": 3.67, "oxygen_bond_angstrom": 2.392, "share_of_its_oxygens_on_Si": 0.47, "share_of_its_oxygens_on_Hf": 0.6}}, "Si_O_Si_bridges": 41, "oxygens_on_one_Si": 14, "O_O_bonds": 0}, "structure_from_the_learned_potentials": {"cell_angstrom": [10.5, 10.5, 29.0], "elements": "O O O O Si O Si O O O O O Si O O Si Si Si O Si Si O O O Si O Si O O Si O O O Si O O O O O Si Si O O Si O O O O O Si Si O O O O O O Si Si O Si O O O Si Si O O Si O O Si O Hf Hf O O O O O O O O O O O O Hf O O Hf Hf O O O Hf Hf O O Hf O Hf Hf O Hf Hf Hf Hf O O Hf O Hf O O O O O O O O O O Hf O O O O Hf Hf Hf Hf O O O O Hf O Hf O O Hf O O O O Pb O Ca O Ca Ca O Pb Pb O Pb O O Ca", "tags": "0100111100100001010001101111000100100000111011001000101111110001101011012121122222111221122212221112111211211122221211112111212221121222222121111111111111111111", "positions_angstrom": [[7.958, 3.794, 7.6], [6.225, 8.982, 10.071], [5.118, 6.359, 5.3], [9.864, 5.05, 6.049], [2.955, 9.532, 9.578], [1.025, 2.787, 9.846], [3.71, 4.831, 10.283], [4.812, 10.138, 15.786], [9.252, 0.925, 7.751], [0.346, 1.408, 5.618], [4.126, 3.466, 11.196], [6.62, 9.999, 7.614], [1.799, 3.466, 8.562], [5.679, 4.941, 7.388], [5.818, 0.955, 5.441], [8.709, 6.122, 11.906], [1.825, 1.175, 6.296], [3.745, 0.61, 16.591], [1.164, 7.209, 6.506], [4.845, 2.131, 5.991], [5.746, 4.946, 5.756], [6.36, 3.39, 9.686], [2.713, 1.326, 15.641], [1.703, 10.051, 6.301], [1.089, 1.284, 10.559], [0.835, 1.58, 12.115], [6.377, 4.548, 13.302], [6.409, 3.193, 12.365], [5.318, 7.782, 7.629], [0.31, 5.913, 7.08], [3.46, 8.271, 5.955], [10.405, 0.311, 9.973], [8.858, 8.914, 8.78], [5.643, 9.071, 8.563], [3.005, 8.336, 10.721], [2.117, 8.838, 8.38], [7.311, 4.863, 5.291], [4.976, 3.59, 5.239], [1.847, 2.175, 7.584], [2.095, 8.552, 6.781], [9.592, 7.53, 9.416], [9.786, 4.954, 11.719], [7.871, 0.565, 9.958], [9.296, 1.217, 6.122], [7.125, 4.131, 14.676], [3.284, 3.984, 8.937], [4.357, 10.012, 8.881], [9.771, 6.56, 8.106], [8.494, 6.984, 10.521], [6.4, 3.652, 8.072], [5.002, 7.804, 6.029], [8.697, 2.614, 5.545], [0.48, 7.599, 10.321], [8.28, 0.032, 5.572], [5.152, 8.28, 13.89], [7.217, 9.687, 12.221], [4.87, 5.896, 10.313], [9.1, 0.02, 9.065], [6.734, 10.39, 10.895], [9.181, 6.969, 13.21], [6.719, 10.214, 5.976], [3.318, 1.574, 5.718], [5.481, 2.404, 7.501], [7.197, 5.643, 12.338], [5.877, 9.056, 15.131], [8.514, 4.124, 6.103], [2.412, 0.412, 10.218], [6.064, 8.851, 5.352], [5.581, 2.768, 11.005], [1.788, 7.051, 12.756], [1.253, 4.799, 7.813], [1.878, 7.145, 11.15], [6.256, 2.595, 21.937], [9.138, 9.718, 19.588], [7.72, 2.592, 23.33], [10.361, 9.961, 17.924], [2.145, 2.845, 18.339], [1.002, 6.095, 21.94], [1.003, 9.599, 21.937], [1.005, 2.598, 21.947], [8.978, 9.608, 21.739], [3.767, 7.849, 23.696], [2.484, 0.844, 19.959], [10.165, 2.413, 18.025], [5.642, 1.121, 11.013], [6.573, 4.34, 23.759], [3.73, 9.609, 21.74], [8.826, 10.071, 16.34], [1.299, 4.435, 15.667], [3.765, 4.347, 23.706], [5.143, 7.843, 22.23], [7.725, 6.092, 23.328], [1.976, 5.5, 18.549], [1.328, 7.848, 23.749], [8.981, 2.596, 21.747], [5.137, 0.845, 22.229], [6.456, 0.937, 18.372], [7.103, 2.867, 18.875], [9.529, 8.341, 15.698], [10.387, 0.848, 22.232], [5.04, 0.975, 20.109], [6.002, 7.792, 18.227], [1.161, 1.044, 18.462], [6.578, 7.843, 23.755], [3.521, 6.191, 19.526], [3.669, 9.648, 19.617], [7.725, 9.597, 23.326], [3.777, 2.514, 19.525], [10.324, 0.865, 20.095], [9.764, 1.046, 15.371], [2.475, 6.095, 23.326], [6.252, 9.594, 21.94], [2.474, 2.596, 23.334], [9.012, 4.347, 23.703], [5.248, 9.661, 18.351], [1.321, 0.845, 23.758], [7.326, 9.748, 14.893], [9.878, 4.32, 20.012], [10.15, 6.225, 17.814], [9.956, 7.897, 20.084], [9.012, 0.844, 23.704], [2.449, 8.071, 19.444], [4.45, 4.346, 19.995], [9.169, 6.148, 19.538], [6.57, 0.845, 23.755], [9.715, 3.299, 13.952], [3.763, 0.848, 23.702], [1.324, 4.349, 23.761], [10.39, 7.848, 22.227], [8.844, 2.532, 19.613], [0.684, 4.294, 17.48], [10.389, 4.344, 22.235], [7.823, 0.709, 19.884], [8.98, 6.098, 21.743], [9.017, 7.849, 23.696], [3.732, 6.093, 21.743], [2.474, 9.6, 23.324], [3.73, 2.6, 21.748], [5.137, 4.341, 22.234], [4.507, 6.565, 17.862], [6.254, 6.091, 21.944], [8.522, 2.833, 15.529], [4.986, 7.823, 20.121], [7.505, 6.504, 18.605], [7.544, 1.314, 16.708], [2.756, 10.265, 17.673], [9.221, 2.794, 11.842], [9.168, 4.278, 16.602], [1.134, 2.018, 14.358], [4.583, 1.665, 17.627], [8.354, 6.425, 16.201], [0.435, 5.441, 13.741], [2.31, 5.638, 10.665], [3.79, 6.658, 14.702], [1.306, 7.796, 17.434], [6.242, 7.824, 16.194], [9.193, 9.224, 13.303], [7.776, 9.381, 18.103], [4.975, 5.307, 13.498], [5.62, 7.372, 11.723]]}, "structure_after_r2SCAN": {"cell_angstrom": [10.5, 10.5, 29.0], "elements": "O O O O Si O Si O O O O O Si O O Si Si Si O Si Si O O O Si O Si O O Si O O O Si O O O O O Si Si O O Si O O O O O Si Si O O O O O O Si Si O Si O O O Si Si O O Si O O Si O Hf Hf O O O O O O O O O O O O Hf O O Hf Hf O O O Hf Hf O O Hf O Hf Hf O Hf Hf Hf Hf O O Hf O Hf O O O O O O O O O O Hf O O O O Hf Hf Hf Hf O O O O Hf O Hf O O Hf O O O O Pb O Ca O Ca Ca O Pb Pb O Pb O O Ca", "tags": "0100111100100001010001101111000100100000111011001000101111110001101011012121122222111221122212221112111211211122221211112111212221121222222121111111111111111111", "positions_angstrom": [[7.958, 3.794, 7.6], [6.221, 9.041, 10.095], [5.118, 6.359, 5.3], [9.864, 5.05, 6.049], [2.962, 9.535, 9.563], [0.965, 2.776, 9.805], [3.692, 4.862, 10.371], [4.565, 10.879, 15.341], [9.252, 0.925, 7.751], [0.346, 1.408, 5.618], [4.145, 3.484, 11.244], [6.62, 9.999, 7.614], [1.799, 3.466, 8.562], [5.679, 4.941, 7.388], [5.818, 0.955, 5.441], [8.658, 6.242, 11.876], [1.825, 1.175, 6.296], [3.702, 1.292, 16.354], [1.164, 7.209, 6.506], [4.845, 2.131, 5.991], [5.746, 4.946, 5.756], [6.353, 3.405, 9.694], [2.358, 2.009, 15.823], [1.703, 10.051, 6.301], [1.053, 1.244, 10.443], [0.753, 1.483, 11.984], [6.435, 4.705, 13.302], [6.418, 3.319, 12.403], [5.318, 7.782, 7.629], [0.31, 5.913, 7.08], [3.46, 8.271, 5.955], [10.42, 0.226, 9.888], [8.858, 8.914, 8.78], [5.643, 9.071, 8.563], [3.011, 8.348, 10.702], [2.117, 8.838, 8.38], [7.311, 4.863, 5.291], [4.976, 3.59, 5.239], [1.847, 2.175, 7.584], [2.095, 8.552, 6.781], [9.585, 7.55, 9.38], [9.779, 5.124, 11.678], [7.854, 0.636, 9.87], [9.296, 1.217, 6.122], [7.422, 4.396, 14.558], [3.236, 4.02, 9.027], [4.357, 10.012, 8.881], [9.771, 6.56, 8.106], [8.492, 7.085, 10.491], [6.4, 3.652, 8.072], [5.002, 7.804, 6.029], [8.697, 2.614, 5.545], [0.5, 7.638, 10.192], [8.28, 0.032, 5.572], [5.019, 8.862, 13.615], [7.581, 9.734, 12.123], [4.845, 5.924, 10.348], [9.073, 0.008, 9.035], [6.829, 10.425, 10.914], [9.037, 7.101, 13.213], [6.719, 10.214, 5.976], [3.318, 1.574, 5.718], [5.481, 2.404, 7.501], [7.137, 5.756, 12.21], [5.711, 9.752, 14.749], [8.514, 4.124, 6.103], [2.416, 0.434, 10.153], [6.064, 8.851, 5.352], [5.622, 2.809, 11.056], [1.46, 7.396, 12.678], [1.253, 4.799, 7.813], [1.813, 7.234, 11.135], [6.295, 3.465, 21.56], [9.258, 10.544, 19.185], [7.759, 3.463, 22.952], [10.485, 10.713, 17.559], [2.094, 3.75, 18.108], [1.042, 6.965, 21.563], [1.042, 10.47, 21.56], [1.044, 3.468, 21.569], [9.017, 10.478, 21.362], [3.806, 8.719, 23.319], [2.53, 1.648, 19.467], [10.131, 3.259, 17.427], [5.737, 1.16, 11.127], [6.612, 5.211, 23.382], [3.769, 10.48, 21.363], [8.607, 10.586, 15.892], [1.951, 5.617, 15.58], [3.804, 5.217, 23.329], [5.182, 8.714, 21.853], [7.764, 6.962, 22.951], [1.97, 6.397, 18.387], [1.367, 8.718, 23.372], [9.02, 3.466, 21.37], [5.176, 1.716, 21.852], [6.456, 1.914, 18.023], [7.218, 3.776, 18.465], [9.478, 8.959, 15.19], [10.426, 1.718, 21.854], [5.074, 1.87, 19.748], [6.141, 8.58, 17.884], [1.26, 1.843, 17.897], [6.617, 8.713, 23.378], [3.588, 7.049, 19.21], [3.797, 10.458, 19.245], [7.764, 10.467, 22.948], [3.735, 3.374, 19.215], [10.387, 1.778, 19.649], [9.828, 1.426, 15.126], [2.514, 6.965, 22.948], [6.291, 10.465, 21.563], [2.513, 3.467, 22.957], [9.052, 5.217, 23.326], [5.438, 10.518, 17.976], [1.36, 1.715, 23.381], [7.069, 10.606, 14.612], [9.925, 5.148, 19.611], [10.144, 7.013, 17.446], [10.031, 8.731, 19.726], [9.051, 1.715, 23.327], [2.545, 8.899, 19.169], [4.502, 5.184, 19.653], [9.204, 6.984, 19.172], [6.609, 1.716, 23.378], [10.131, 3.527, 13.778], [3.802, 1.718, 23.325], [1.363, 5.219, 23.384], [10.429, 8.718, 21.85], [8.954, 3.351, 19.207], [0.878, 5.221, 17.144], [10.428, 5.215, 21.858], [7.883, 1.509, 19.403], [9.019, 6.968, 21.366], [9.056, 8.719, 23.319], [3.771, 6.963, 21.366], [2.513, 10.47, 22.947], [3.769, 3.47, 21.371], [5.176, 5.212, 21.857], [4.579, 7.337, 17.518], [6.293, 6.961, 21.567], [8.961, 3.345, 15.414], [5.083, 8.685, 19.744], [7.477, 7.139, 18.332], [7.697, 1.972, 16.491], [2.863, 10.824, 17.403], [9.258, 2.979, 11.756], [9.759, 5.161, 15.743], [1.178, 1.958, 14.028], [4.522, 2.452, 17.253], [8.426, 7.013, 15.646], [0.442, 5.718, 13.809], [2.318, 5.682, 10.87], [3.915, 6.91, 15.029], [1.326, 8.646, 17.14], [6.235, 8.604, 15.871], [9.746, 9.239, 12.872], [7.997, 9.819, 17.786], [5.088, 5.493, 13.689], [5.473, 7.474, 11.777]]}, "run_times": ["melt and quench of 2 cells with the learned potential PET-MAD, 64 runs (160 atoms): 2,418 to 5,605 s each on 4 vCPUs (AMD EPYC, Intel Xeon).", "r²SCAN relaxation, 128 runs (160 atoms): 101 to 1,026 s each on 16 vCPUs (AMD EPYC, Intel Xeon).", "HSE06 single point, 4 runs (160 atoms): 413 to 654 s each on 16 vCPUs (AMD EPYC)."]}